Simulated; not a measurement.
{"formula": "V2Ni5Pt5", "space_group": "C2/m", "property": "electric field gradients and quadrupole couplings", "method": {"name": "r²SCAN", "program": "our DFT code", "known_error": "These runs use our DFT code's usual PAW data, as the ground state did."}, "notes": ["The gradients are for atoms at rest. Vzz is the tensor's principal value of largest size. A coupling is the size of eQVzz/h, for the isotope's tabulated quadrupole moment Q (Stone, IAEA, INDC(NDS)-0833, 2021). A site's number counts its element's sites in the structure's order.", "Spin–orbit coupling is left out, which can move the gradients at and beside Pt. In our tests it moved some heavy elements' by next to nothing, and Bi's in Bi₂Se₃ by over half.", "The gradients are those of the magnetic state, whose order, uneven filling of the orbitals or slight distortion can give a site a gradient or an asymmetry that the structure's symmetry forbids. Where it makes a site's atoms differ, the largest is given. An NQR line leaves out the hyperfine field of that order, which would split it.", "The remaining notes are on the crystal's structure and ground state.", "r²SCAN can give a metal moments that are too large, or that the real one lacks, and can choose the wrong order."], "caution": "Some of these results are doubtful; see the notes after them.", "structure": {"cell": {"a": 11.291, "b": 3.628, "c": 8.452, "beta": 116.1}, "sites": [["V", "4i", 0.0871, 0, 0.7537], ["Ni", "2a", 0, 0, 0], ["Ni", "4i", 0.1692, 0, 0.5044], ["Ni", "4i", 0.2613, 0, 0.2617], ["Pt", "2d", 0, 0.5, 0.5], ["Pt", "4i", 0.336, 0, 0.0003], ["Pt", "4i", 0.4124, 0, 0.7436]], "relaxed_in": "r²SCAN", "starting_structure": "a calculated one from the Alexandria database"}, "values": {"sites": {"V": {"Vzz_1e21_V_per_m2": 1.53, "asymmetry": 0.83, "isotope": "51V", "quadrupole_coupling_size_MHz": 1.92, "highest_NQR_line_MHz": 0.382}, "Ni1": {"Vzz_1e21_V_per_m2": -1.92, "asymmetry": 0.92, "isotope": "61Ni", "quadrupole_coupling_size_MHz": 7.5, "highest_NQR_line_MHz": 4.25}, "Ni2": {"Vzz_1e21_V_per_m2": -1.16, "asymmetry": 0.96, "isotope": "61Ni", "quadrupole_coupling_size_MHz": 4.54, "highest_NQR_line_MHz": 2.59}, "Ni3": {"Vzz_1e21_V_per_m2": -1.34, "asymmetry": 0.05, "isotope": "61Ni", "quadrupole_coupling_size_MHz": 5.26, "highest_NQR_line_MHz": 2.63}, "Pt1": {"Vzz_1e21_V_per_m2": -13.1, "asymmetry": 0.84, "Vzz_axis": "at 56° to its shortest bond (to Ni)"}, "Pt2": {"Vzz_1e21_V_per_m2": -6.54, "asymmetry": 0.32, "Vzz_axis": "along a"}, "Pt3": {"Vzz_1e21_V_per_m2": 10.3, "asymmetry": 0.64, "Vzz_axis": "along b"}}}, "ground_state": {"method": "r²SCAN", "program": "our DFT code", "energy_above_hull_meV_per_atom": 51, "magnetic_order": "ferrimagnetic"}, "notes_on_the_results": {"notes": ["By Löwdin's projections in our DFT code, Pt1's d orbitals hold 8.95 electrons, and dxy + dx²−y² − (dxz + dyz)/2 − dz² is −0.01, with z along the axis of Vzz; Pt2's d orbitals hold 8.93 electrons, and dxy + dx²−y² − (dxz + dyz)/2 − dz² is 0.00, with z along the axis of Vzz; Pt3's d orbitals hold 8.99 electrons, and dxy + dx²−y² − (dxz + dyz)/2 − dz² is −0.04, with z along the axis of Vzz. These counts move charge from anions to cations, so they compare only between sites with like neighbours, and to about 0.03 electron. A positive imbalance makes Vzz more positive, but uneven p orbitals, which aren't counted, often outweigh it.", "The gradient at Pt1, Pt2 and Pt3 is what is left of large parts that cancel.", "The gradient at Ni1, Ni2 and Ni3 is less sure than the known error says. In our repeats of gradients over 0.3 × 10²¹ V/m² that passed our other checks, our DFT code's and VASP's sizes differed by over a quarter at 17 of 48 sites of Ni, against 4% of the sites of most other elements.", "At V, Ni1, Ni2 and Ni3, a coarser mesh of k-points may change the gradient by up to a quarter, or by 0.04 × 10²¹ V/m² where it is small.", "We haven't compared a gradient at Pt1, Pt2 and Pt3 with measurement, so the known error doesn't cover it.", "Where the asymmetry is near 1, Vzz's sign and axis say little."]}, "run_times": {"this_property": ["Our DFT code, r²SCAN single point with electric field gradients (12 atoms, 1,152 k-points, spin-polarised): 4.5 min on 16 vCPUs (Intel Xeon).", "Our DFT code, r²SCAN single point with electric field gradients on a coarser k-mesh as a check (12 atoms, 675 k-points, spin-polarised): 2.2 min on 16 vCPUs (Intel Xeon).", "Our DFT code, r²SCAN single point (12 atoms, 675 k-points, spin-polarised): 1.8 min on 16 vCPUs (AMD EPYC).", "Together these used 2.3 vCPU-hours."]}}